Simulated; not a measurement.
{"formula": "HfZn2Sn", "space_group": "P4/mmm", "property": "relaxed structure and formation energy", "method": {"name": "r²SCAN", "program": "dft", "known_error": "On alloys and other crystals with few anions or none in our tests, it missed measured formation enthalpies by 0.05 eV per atom and volumes by 1.5% on average. Its competing phases and elements may have used one too. Put on one zero, their energies agreed within 0.13 meV per atom in nine of ten, but about one magnetic run in fifty ended in another state."}, "notes": ["A learned potential took the relaxation's first steps, and DFT finished it. No distortion of lower symmetry was looked for, except any that an order of spins or orbitals brings, so the crystal may be unstable against one.", "The values with spin–orbit coupling rest on a further run, with no atom moved. All the others leave it out.", "The hull is built from a list of measured and predicted phases of these elements, in the same method. Most of those were relaxed by a learned potential and then loosely by DFT, which in a few left the potential's cell as it was.", "In our tests the cohesive energies of 22 transition metals missed by 0.4 eV per atom on average, and a compound carries its elements' errors in proportion.", "The states at the Fermi level are averaged over about 0.1 eV.", "The formation energy is relative to hcp Hf, hcp Zn and grey Sn.", "Our list of phases has no other structure of this formula, so none was compared.", "r²SCAN puts grey tin, the reference for Sn, about 0.1 eV per atom too far below white tin, the metal (against the real difference in Mehl et al., arXiv:2010.07168). So a metal's formation energy can be about 0.1 eV too high for each Sn atom, as our fit to measured intermetallics also finds, with a wide scatter. That changes its energy above the hull only where elemental Sn is a competing phase."], "structure": {"cell": {"a": 4.155, "c": 4.122}, "sites": [["Hf", "1a", 0, 0, 0], ["Zn", "2e", 0, 0.5, 0.5], ["Sn", "1c", 0.5, 0.5, 0]], "relaxed_in": "r²SCAN", "before_relaxation": {"source": "a calculated one from the Alexandria database", "space_group": "P4/mmm", "cell": {"a": 4.196, "c": 4.16}, "sites": [["Hf", "1a", 0, 0, 0], ["Zn", "2e", 0, 0.5, 0.5], ["Sn", "1c", 0.5, 0.5, 0]]}}, "values": {"formation_energy_eV_per_atom": -0.223, "energy_above_hull_meV_per_atom": 13, "cohesive_energy_eV_per_atom": 3.36, "band_gap_eV": 0.0, "states_at_fermi_level_per_eV_per_atom": 0.3, "unenhanced_sommerfeld_coefficient_mJ_per_K2_per_mol_of_atoms": 0.72, "density_g_per_cm3": 9.99, "volume_Å3_per_atom": 17.79, "magnetic_order": "none", "formation_energy_with_spin_orbit_eV_per_atom": -0.222, "band_gap_with_spin_orbit_eV": 0.0, "states_at_fermi_level_with_spin_orbit_per_eV_per_atom": 0.3, "dimensions_of_bonding": 3, "is_polar": false, "nearest_neighbours_Å": {"Hf–Zn": 2.93, "Zn–Sn": 2.93}, "neighbours": {"Hf": "8 Zn at 2.93 Å and 4 Sn at 2.94 Å [cuboctahedron]", "Zn": "4 Hf at 2.93 Å, 4 Sn at 2.93 Å and 4 Zn at 2.94 Å [cuboctahedron]", "Sn": "8 Zn at 2.93 Å and 4 Hf at 2.94 Å [cuboctahedron]"}, "lowest_mixture_of_other_formulas": [{"formula": "Hf5Zn39", "space_group": "C2/m", "share_of_atoms": 0.521, "formation_energy_eV_per_atom": -0.155, "structure_is_by_analogy": true}, {"formula": "Hf5ZnSn3", "space_group": "P6_3/mcm", "share_of_atoms": 0.343, "formation_energy_eV_per_atom": -0.452, "structure_is_by_analogy": true}, {"formula": "Sn", "share_of_atoms": 0.136}], "energy_above_that_mixture_meV_per_atom": 13}, "notes_on_the_results": {"notes": ["The relaxed crystal is itself among the listed phases, one from Alexandria.", "No lower state came from starting with parallel spins."]}, "run_times": {"relaxation_and_ground_state": ["The learned potential PET-MAD, first guess at the structure, which DFT may not use (4 atoms): 10 s on 4 vCPUs (AMD EPYC).", "r²SCAN single point, 4 runs (4 atoms): from 8 s (432 k-points, light settings) to 11 s (432 k-points, spin-polarised, light settings) on 4 vCPUs (AMD EPYC), summing to 39 s.", "r²SCAN relaxation (4 atoms, 588 k-points, 4 steps): 13 s on 4 vCPUs (AMD EPYC).", "r²SCAN relaxation (4 atoms, 2,816 k-points, 4 steps): 10 s on 16 vCPUs (AMD EPYC).", "r²SCAN single point with band energies (4 atoms, 588 k-points, bands at 270 k-points): 11 s on 4 vCPUs (AMD EPYC).", "r²SCAN single point with density of states (4 atoms, 2,000 k-points): 16 s on 4 vCPUs (AMD EPYC).", "r²SCAN+SOC single point with density of states (4 atoms, 2,000 k-points): 18 s on 16 vCPUs (AMD EPYC).", "Together these used 13 vCPU-minutes."]}}